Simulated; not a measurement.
{"reaction": "TiCp2(NMe2)2 → TiCp2(NMe2) + NMe2", "what": "Loss of NMe2 from bis(cyclopentadienyl)bis(dimethylamido)titanium as a radical, in the gas", "ligands": {"Cp": "cyclopentadienyl", "NMe2": "dimethylamido"}, "about": "Each species is calculated as one uncharged molecule in vacuum, in its lowest form found, whatever its form in a real solid, liquid or vapour. Molecules are chosen to fill series, and some have never been made.", "series": ["Loss of NMe2 from MCp2(NMe2)2 as a radical, in the gas", "Loss of X from TiCp2X2 as a radical, in the gas", "Loss of NMe2 from Ti(NMe2)2Z2 as a radical, in the gas", "Loss of NMe2 from Ti(NMe2)ₙCp₄₋ₙ as a radical, in the gas"], "method": {"program": "The DFT code, in Gaussian basis sets, with all electrons and scalar relativity (X2C).", "structures": "Shapes, conformers and spins were searched with the learned potential OrbMol-v2. The lowest few of each spin were then relaxed in PBE0-D3(BJ), which also gave the harmonic vibrations. That used x2c-TZVPPall on C and H, and the energies' basis on other atoms.", "energies": "Single points on those structures, each with a search for lower electronic states, in x2c-TZVPPall (quadruple zeta from K on) with added diffuse functions, and with no counterpoise correction. Open shells are unrestricted, and so is a singlet where that lowers it. Each species has the spin that is lowest in ωB97M-V, which is the main method. ωB97M(2) is a double hybrid. Its second-order term can fail badly for a partly filled d shell, above all in the first row.", "thermal_terms": "An ideal gas at 1 bar, of rigid rotors with PBE0-D3(BJ)'s unscaled harmonic vibrations. The entropy of modes under about 100 cm⁻¹ is damped by Grimme's formula. Only one conformer counts, so entropies and free energies of floppy molecules are rough. All the methods share these terms, and the spin–orbit shift.", "charges_and_bond_orders": "Intrinsic charges and spin populations come from the DFT code's own form of intrinsic atomic orbitals, and bond orders are Wiberg–Mayer indices in similar orbitals.", "spin_orbit_coupling": "Only degenerate radicals' first-order lowering is counted, from their PBE0 orbitals, or for a free atom from the DFT code's built-in PBE atom."}, "check_against_measurements": "This reaction counts as unchecked, as the check had too few cases like it. On 30 measured transition metals' bond enthalpies (nearly all to F, Cl or methyl, and none of them to Zr or Hf), ωB97M-V is off by a mean of 18 kJ/mol (4.8%), and passes the marks that were set beforehand.", "check_of_the_search": "Of 139 random reactions that were searched again, with 2.5 times the effort and other random starts, 0 of 263 species and 2 of 32 saddles came out over 4 kJ/mol lower. The largest fall in a barrier was 41 kJ/mol (13%). The reaction enthalpies moved by a mean of 0.1 kJ/mol (0.04%). That leaves out 1 whose repeat hadn't ended.", "products_less_reactants": {"enthalpy_at_298_K_kJ_per_mol": {"ωB97M-V": 156.8, "PBE0-D3(BJ)": 161.3, "r²SCAN-D4": 178.0, "ωB97M(2)": 198.4}, "agreement": "The 4 values agree on its sign. They span 42 kJ/mol, or 27% of ωB97M-V's.", "no_value": {"CCSD(T)": "A run failed, or lacked memory."}, "its_parts_kJ_per_mol": {"ωB97M-V electronic energy": 168.6, "spin–orbit shift": 0.0, "PBE0-D3(BJ) zero-point energy": -14.0, "heating to 298 K": 2.1}, "PBE0-D3(BJ)_entropy_at_298_K_J_per_mol_K": 200, "ωB97M-V_Gibbs_energy_at_1_bar_kJ_per_mol": {"298 K": 97, "500 K": 57, "700 K": 18}, "D3(BJ)_dispersion's_part_of_PBE0's_value_kJ_per_mol": 33.2}, "the_broken_bond_in_PBE0-D3(BJ)": {"ligand": "NMe2", "distances_Å": {"Ti–N": 1.97}, "bond_order": 0.92, "relaxed_force_constant_N_per_m": 200, "ligand's_intrinsic_charge_e": -0.31, "ligand's_Bader_charge_e": -0.51, "electronic_energy_to_part_the_unrelaxed_fragments_kJ_per_mol": 245, "their_relaxation_afterwards_kJ_per_mol": {"the rest": -68, "the ligand": -4}}, "ceilings_on_the_rate": {"method": "A rough ceiling, as no path was searched: the equilibrium constant, times the rate at which the two products would rejoin if every collision of hard spheres 5 Å across did so, and at most kT/h. A barrier to rejoining, a change of spin or the need to line up makes the real rate lower, perhaps by powers of ten. It's the forward rate alone, in the high-pressure limit, so a small molecule at a reactor's pressure can be far slower, and a surface far faster. The rates aren't checked against measurements, and an error of 10 kJ/mol changes one 8-fold at 300 °C. The methods share their entropies, whose error can be tenfold too, and isn't in the spread.", "200 °C": {"log10_of_the_rate_per_s": {"ωB97M-V": 2.9, "PBE0-D3(BJ)": 2.4, "r²SCAN-D4": 0.6, "ωB97M(2)": -1.7}, "spread_across_methods_in_powers_of_ten": 4.6, "in_ωB97M-V": {"set_by": "the products' parting", "ΔH_kJ_per_mol": 155, "log10_of_the_prefactor_of_exp(−ΔH/RT)_per_s": 20.1}}, "300 °C": {"log10_of_the_rate_per_s": {"ωB97M-V": 5.9, "PBE0-D3(BJ)": 5.5, "r²SCAN-D4": 4.0, "ωB97M(2)": 2.1}, "spread_across_methods_in_powers_of_ten": 3.8, "in_ωB97M-V": {"set_by": "the products' parting", "ΔH_kJ_per_mol": 154, "log10_of_the_prefactor_of_exp(−ΔH/RT)_per_s": 19.9}}, "400 °C": {"log10_of_the_rate_per_s": {"ωB97M-V": 8.0, "PBE0-D3(BJ)": 7.6, "r²SCAN-D4": 6.3, "ωB97M(2)": 4.7}, "spread_across_methods_in_powers_of_ten": 3.2, "in_ωB97M-V": {"set_by": "the products' parting", "ΔH_kJ_per_mol": 153, "log10_of_the_prefactor_of_exp(−ΔH/RT)_per_s": 19.8}}}, "species": [{"species": "TiCp2(NMe2)2", "name": "bis(cyclopentadienyl)bis(dimethylamido)titanium", "formula": "C14H22N2Ti", "spin": "singlet", "starts_relaxed": {"by the learned potential": 32, "by DFT, until clearly higher": 1}, "in_PBE0-D3(BJ)": {"bonds_to_the_centre": [{"ligand": "Cp", "count": 2, "binds": "by 5 of its 5 possible donor atoms", "distances_Å": {"Ti–C": [2.416, 2.418, 2.432, 2.461, 2.487]}, "sum_of_those_bonds'_orders": 1.12, "ligand's_intrinsic_charge_e": -0.33}, {"ligand": "NMe2", "count": 2, "distances_Å": {"Ti–N": 1.966}, "bond_order": 0.94, "relaxed_force_constant_N_per_m": 206, "ligand's_intrinsic_charge_e": -0.3}], "angles_degrees": {"Cp–Ti–Cp": [125], "Cp–Ti–N": [107, 111], "N–Ti–N": [92]}, "centre's_charge_e": {"intrinsic": 1.27, "Bader": 1.96}, "dipole_moment_D": 0.45, "highest_filled_level_eV": -5.09, "orbital_gap_eV": 3.99, "zero_point_energy_kJ_per_mol": 878.7, "entropy_at_298_K_J_per_mol_K": 557, "strongest_harmonic_infrared_bands_[cm⁻¹,km/mol]": [[819, 198], [989, 174], [2945, 422], [2952, 162], [2988, 198]], "atoms_Å": "Ti 0.000 0.000 0.000; C 2.277 0.925 -0.127; C 1.418 1.773 -0.871; C 0.518 2.362 0.022; C 0.795 1.865 1.314; C 1.914 1.016 1.219; H 3.094 0.335 -0.510; H 1.437 1.918 -1.939; H -0.276 3.044 -0.232; H 0.257 2.116 2.215; H 2.387 0.488 2.030; C 0.092 -0.922 2.314; C 0.743 -1.805 1.433; C -0.232 -2.345 0.565; C -1.459 -1.750 0.868; C -1.254 -0.853 1.946; H 0.552 -0.358 3.108; H 1.794 -2.050 1.432; H -0.047 -3.061 -0.218; H -2.391 -1.921 0.354; H -2.000 -0.247 2.434; C -0.625 -1.603 -2.364; N 0.393 -0.770 -1.766; C 1.582 -0.889 -2.565; H -1.576 -1.500 -1.848; H -0.781 -1.316 -3.414; H -0.344 -2.669 -2.372; H 2.346 -0.167 -2.293; H 2.033 -1.892 -2.489; H 1.350 -0.736 -3.629; C -1.744 1.465 -1.843; N -1.734 0.703 -0.616; C -3.001 0.896 0.035; H -1.849 2.549 -1.668; H -0.836 1.298 -2.418; H -2.600 1.169 -2.466; H -3.827 0.748 -0.676; H -3.115 1.920 0.431; H -3.158 0.209 0.861"}}, {"species": "TiCp2(NMe2)", "name": "bis(cyclopentadienyl)(dimethylamido)titanium", "formula": "C12H16NTi", "spin": "doublet", "⟨S²⟩_in_ωB97M-V": 0.755, "starts_relaxed": {"by the learned potential": 32, "by DFT, until clearly higher": 1}, "in_PBE0-D3(BJ)": {"bonds_to_the_centre": [{"ligand": "Cp", "count": 2, "binds": "by 5 of its 5 possible donor atoms", "distances_Å": {"Ti–C": [2.364, 2.37, 2.388, 2.395, 2.396]}, "sum_of_those_bonds'_orders": 1.15, "ligand's_intrinsic_charge_e": -0.39}, {"ligand": "NMe2", "count": 1, "distances_Å": {"Ti–N": 1.978}, "bond_order": 0.92, "relaxed_force_constant_N_per_m": 233, "ligand's_intrinsic_charge_e": -0.35}], "angles_degrees": {"Cp–Ti–Cp": [133], "Cp–Ti–N": [113]}, "centre's_charge_e": {"intrinsic": 1.14, "Bader": 1.66}, "centre's_intrinsic_spin_population": 1.06, "dipole_moment_D": 0.39, "highest_filled_level_eV": -5.0, "orbital_gap_eV": 4.15, "zero_point_energy_kJ_per_mol": 662.0, "entropy_at_298_K_J_per_mol_K": 478, "strongest_harmonic_infrared_bands_[cm⁻¹,km/mol]": [[811, 254], [1001, 139], [2957, 311], [2989, 120], [3169, 38]], "atoms_Å": "Ti 0.000 0.000 0.000; C 2.370 0.029 0.295; C 1.987 1.263 -0.267; C 1.462 1.018 -1.555; C 1.548 -0.368 -1.791; C 2.087 -0.982 -0.645; H 2.799 -0.129 1.273; H 2.052 2.227 0.209; H 1.091 1.762 -2.242; H 1.218 -0.875 -2.684; H 2.256 -2.039 -0.507; C -0.901 -1.939 -1.083; C -1.581 -0.820 -1.601; C -2.312 -0.232 -0.549; C -2.067 -0.979 0.620; C -1.179 -2.028 0.296; H -0.246 -2.593 -1.635; H -1.551 -0.473 -2.622; H -2.941 0.640 -0.636; H -2.460 -0.773 1.602; H -0.805 -2.778 0.976; C 0.635 1.754 2.442; N -0.342 1.220 1.519; C -1.620 1.757 1.932; H 0.352 1.522 3.480; H 0.701 2.852 2.377; H 1.628 1.346 2.285; H -1.580 2.856 1.976; H -2.425 1.496 1.252; H -1.899 1.416 2.942"}}, {"species": "NMe2", "name": "dimethylaminyl radical", "formula": "C2H6N", "smiles": "C[N]C", "spin": "doublet", "⟨S²⟩_in_ωB97M-V": 0.754}], "run_times": ["search over shapes, conformers and spins, with the learned potential OrbMol-v2, 3 runs (9 to 39 atoms): 11 to 566 s each on 4 vCPUs (AMD EPYC).", "PBE0-D3(BJ) relaxations and vibrations, in the DFT code, 2 runs (30 to 39 atoms): 562 to 707 s each on 16 vCPUs (AMD EPYC).", "single points in four functionals, with PBE0's charges and bond orders, in the DFT code, 2 runs (30 to 39 atoms): 515 to 702 s each on 16 vCPUs (AMD EPYC).", "PBE0-D3(BJ) relaxations and vibrations, in the DFT code (9 atoms): 16 s on 4 vCPUs (AMD EPYC).", "single points in four functionals, with PBE0's charges and bond orders, in the DFT code (9 atoms): 31 s on 4 vCPUs (AMD EPYC).", "CCSD(T) in a triple-zeta basis, and MP2 in a quadruple-zeta one, in the DFT code (39 atoms): 174 s on one H200.", "CCSD(T), not tried on CPUs once it had given no value on a GPU: 1 s on 4 vCPUs (AMD EPYC).", "CCSD(T) in a triple-zeta basis, and MP2 in a quadruple-zeta one, in the DFT code (9 atoms): 28 s on 8 vCPUs (AMD EPYC).", "PBE0-D3(BJ) single points of the two unrelaxed fragments, in the DFT code (30 atoms): 31 s on 16 vCPUs (AMD EPYC)."]}